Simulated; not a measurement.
{"formula": "GdNpRu2", "space_group": "P4/mmm", "property": "orbital make-up of the electronic states", "method": {"name": "r²SCAN, with Löwdin's projections of the states", "program": "our DFT code", "known_error": "In our tests on 61 crystals, our DFT code and VASP agreed within 0.05 eV on a centre and 1 point on a share nine times in ten, but another choice of orbitals often changes a share by 10 to 60% of itself, and typically moves a centre by 0.1 eV, or by 0.3 for an early metal's d and 0.7 for a metal's p."}, "notes": ["Our DFT code projects the states on free atoms' orbitals, made orthogonal by Löwdin's method, and our own script averages over energy, so counts and shares are approximate.", "A shell's centre is the mean energy of the middle 80% of its filled states, over all its element's atoms, and its marks are the means around their 10% and 90% points. Its count includes its share of the bonds, so a formally empty shell has one too.", "r²SCAN puts Gd's filled 4f states about 3 eV too high, and its empty ones too low.", "Energies are from the Fermi level, and states are counted down to −12 eV, or −17 for Gd 5d and Np 6d. A shell may have gaps between its marks, so its centre is a mean and needn't be a level. Weight in a distant band can pull a mark far out, and the centre too.", "In reality the 5f states of Np are much changed by spin–orbit coupling and by correlation, which are left out, so their figures are only a rough guide.", "Densities of states are of both spins, and are converged to about 5%, except beside narrow peaks and in dips. Those at the Fermi level are averaged over about 0.1 eV, so beside a steep edge they take in its tail.", "The rest of the states lies in shells that aren't named, such as most elements' outer s, or in no orbital, as between the atoms. Most metals' empty p shells aren't projected on, so their neighbours' counts and shares take in part of that weight.", "The d shells of Gd and Np are wide enough to take in part of the neighbours' states, so their weight in the filled states and at the Fermi level can be too high.", "These states are calculated without spin–orbit coupling, which would split Gd 4f.", "The remaining notes are on the crystal's structure and ground state.", "A partly filled 5f shell has several states in r²SCAN, and a calculation can end in one that is up to 0.1 eV per atom above the lowest, with another gap and another ranking of the magnetic orders. In our tests, r²SCAN's volumes for metals with moments on uranium, plutonium or americium ran from 6% too small to 15% too large.", "The ground state's moments on neptunium are the spins alone, without the orbital moments that spin–orbit coupling brings. The real moments on neptunium, and their order, may be quite different, and in many such metals they vanish.", "DFT can miss strong correlation in the 5f bands of neptunium, so the real states at the Fermi level may be quite different.", "r²SCAN can give a metal moments that are too large, or that the real one lacks, and can choose the wrong order."], "caution": "The crystal's structure or ground state is in some doubt; see the notes after the results.", "structure": {"cell": {"a": 3.367, "c": 6.959}, "sites": [["Gd", "1a", 0, 0, 0], ["Np", "1b", 0, 0, 0.5], ["Ru", "2h", 0.5, 0.5, 0.2777]], "relaxed_in": "r²SCAN", "starting_structure": "a calculated one from the Open Quantum Materials Database"}, "values": {"filled_shells": {"Gd 5d": {"electrons_per_atom": 2.1, "centre_eV": -2.12, "lower_mark_eV": -3.7, "upper_mark_eV": -0.4}, "Gd 4f": {"electrons_per_atom": 7.0, "centre_eV": -4.82, "lower_mark_eV": -4.9, "upper_mark_eV": -4.7}, "Np 6d": {"electrons_per_atom": 2.6, "centre_eV": -2.88, "lower_mark_eV": -4.1, "upper_mark_eV": -0.9}, "Np 5f": {"electrons_per_atom": 4.0, "centre_eV": -1.21, "lower_mark_eV": -2.7, "upper_mark_eV": -0.3}, "Ru 4d": {"electrons_per_atom": 7.2, "centre_eV": -2.3, "lower_mark_eV": -3.6, "upper_mark_eV": -0.9}}, "states_at_the_fermi_level_per_eV_per_atom": 0.85, "mean_states_per_eV_per_atom_in_ranges_from_the_fermi_level": {"−1.5 to 0 eV": 1.22, "−0.3 to 0 eV": 0.9, "0 to 0.3 eV": 0.98, "0 to 1.5 eV": 1.2}, "shares_at_the_fermi_level_percent": {"Np 5f": 39, "Ru 4d": 33, "Gd 5d": 12, "Np 6d": 6, "Gd 4f": 1, "the rest": 10}, "states_at_the_fermi_level_per_eV_per_atom_of_its_element": {"Gd 5d": 0.41, "Gd 4f": 0.027, "Np 6d": 0.2, "Np 5f": 1.32, "Ru 4d": 0.55}}, "ground_state": {"method": "r²SCAN", "program": "our DFT code", "energy_above_hull_meV_per_atom": 73, "magnetic_order": "ferrimagnetic"}, "notes_on_the_results": {"notes": ["Within 1.5 eV of the Fermi level the density of states, per eV and atom and averaged over about 0.1 eV, is highest (2.32) at +1.20 eV. Within 1.5 eV of the Fermi level it is lowest (0.63) at +0.60 eV.", "The remaining notes are on the crystal's structure and ground state.", "Learned potentials relaxed some other structures of this formula and put them higher, and DFT didn't calculate them, so one may still be lower."]}, "run_times": {"this_property": ["Our DFT code, r²SCAN single point with density of states (4 atoms, 605 k-points, 4,000-point k-mesh for the density of states, spin-polarised): 37 s on 16 vCPUs (Intel Xeon)."]}}